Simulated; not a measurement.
{"series": "Ions by the loss of X from Ti(NMe2)2X, in the gas", "what_changes": "the ligand X", "about": "These values are gathered from the members' own records, and the series may have further members that aren't given here. A pair of members is compared in the methods that have both. The methods disagree on it if two put it in opposite orders, each by more than any stated margin, and it's otherwise too close to tell if one is within that margin. Signs are counted likewise. A percentage is null where the mean size is within the margin. Agreement between methods doesn't show that they're right.", "quantities": [{"quantity": "the threshold at 0 K of dissociative attachment, with the electron on what is lost, in eV", "methods_and_checks": ["A threshold is the least energy that an electron has to bring for the parts at rest, with no barrier or resonance calculated, and a negative one means that the step gives out energy. Single points in PySCF, in a triple-zeta basis with diffuse functions (quadruple zeta for CCSD(T)), on ωB97X-D3(BJ) structures, with a shared spin–orbit shift and, unless the value is vertical, zero-point energy. A member may never have been made. Each ion has the lowest form that any start reached. Other isomers weren't searched for, and may lie lower. Thresholds of attachment aren't checked against measurements."], "members": [{"member": "e⁻ + TiCl(NMe2)2 → Ti(NMe2)2 + Cl⁻ (X = Cl)", "ωB97M-V": 1.56, "PBE0-D3(BJ)": 1.54, "r²SCAN-D4": 1.56, "B2GP-PLYP-D3(BJ)": 1.67}, {"member": "e⁻ + Ti(NH2)(NMe2)2 → Ti(NMe2)2 + NH2⁻ (X = NH2, amido)", "ωB97M-V": 3.46, "PBE0-D3(BJ)": 3.44, "r²SCAN-D4": 3.44, "B2GP-PLYP-D3(BJ)": 3.49}, {"member": "e⁻ + Ti(NMe2)3 → Ti(NMe2)2 + NMe2⁻ (X = NMe2, dimethylamido)", "ωB97M-V": 3.1, "PBE0-D3(BJ)": 3.04, "r²SCAN-D4": 3.01, "B2GP-PLYP-D3(BJ)": 3.2}, {"member": "e⁻ + Ti(NMe2)2(OH) → Ti(NMe2)2 + OH⁻ (X = OH, hydroxo)", "ωB97M-V": 3.57, "PBE0-D3(BJ)": 3.52, "r²SCAN-D4": 3.56, "B2GP-PLYP-D3(BJ)": 3.57}], "agreement": {"margin": 0.05, "all methods": {"on_each_member's_sign": {"agree": 4, "disagree": 0}, "on_each_pair's_order": {"agree": 6, "disagree": 0}}, "PBE0-D3(BJ) against ωB97M-V": {"on_each_member's_sign": {"agree": 4, "disagree": 0}, "on_each_pair's_order": {"agree": 6, "disagree": 0}, "mean_difference": -0.0375, "mean_absolute_difference_as_percent_of_the_mean_size": 1.3, "mean_absolute_difference_in_changes_between_members_as_percent_of_their_mean_size": 2.3}, "r²SCAN-D4 against ωB97M-V": {"on_each_member's_sign": {"agree": 4, "disagree": 0}, "on_each_pair's_order": {"agree": 6, "disagree": 0}, "mean_difference": -0.03, "mean_absolute_difference_as_percent_of_the_mean_size": 1.0, "mean_absolute_difference_in_changes_between_members_as_percent_of_their_mean_size": 4.4}, "B2GP-PLYP-D3(BJ) against ωB97M-V": {"on_each_member's_sign": {"agree": 4, "disagree": 0}, "on_each_pair's_order": {"agree": 6, "disagree": 0}, "mean_difference": 0.06, "mean_absolute_difference_as_percent_of_the_mean_size": 2.1, "mean_absolute_difference_in_changes_between_members_as_percent_of_their_mean_size": 6.3}}}, {"quantity": "the threshold at 0 K of dissociative ionisation, in eV", "methods_and_checks": ["A threshold is the least energy that an electron has to bring for the parts at rest, with no barrier or resonance calculated, and a negative one means that the step gives out energy. Single points in PySCF, in a triple-zeta basis with diffuse functions (quadruple zeta for CCSD(T)), on ωB97X-D3(BJ) structures, with a shared spin–orbit shift and, unless the value is vertical, zero-point energy. A member may never have been made. Each ion has the lowest form that any start reached. Other isomers weren't searched for, and may lie lower. The check that follows covers only the members that are marked as within it. On 16 measured thresholds of dissociative ionisation (of halomethanes, three hydrides and three carbonyls), ωB97M-V is off by a mean of 0.25 eV (2.1%), which passes the limit of 3% that was set beforehand, as do its trends."], "members": [{"member": "e⁻ + TiCl(NMe2)2 → Ti(NMe2)2⁺ + Cl + 2 e⁻ (X = Cl)", "ωB97M-V": 10.85, "PBE0-D3(BJ)": 10.78, "r²SCAN-D4": 10.9, "B2GP-PLYP-D3(BJ)": 10.83}, {"member": "e⁻ + Ti(NH2)(NMe2)2 → Ti(NMe2)2⁺ + NH2 + 2 e⁻ (X = NH2, amido)", "ωB97M-V": 9.83, "PBE0-D3(BJ)": 9.71, "r²SCAN-D4": 9.74, "B2GP-PLYP-D3(BJ)": 9.79}, {"member": "e⁻ + Ti(NMe2)3 → Ti(NMe2)2⁺ + NMe2 + 2 e⁻ (X = NMe2, dimethylamido)", "ωB97M-V": 9.27, "PBE0-D3(BJ)": 9.16, "r²SCAN-D4": 9.18, "B2GP-PLYP-D3(BJ)": 9.32}, {"member": "e⁻ + Ti(NMe2)2(OH) → Ti(NMe2)2⁺ + OH + 2 e⁻ (X = OH, hydroxo)", "ωB97M-V": 10.98, "PBE0-D3(BJ)": 10.83, "r²SCAN-D4": 10.95, "B2GP-PLYP-D3(BJ)": 10.97}], "agreement": {"margin": 0.05, "all methods": {"on_each_member's_sign": {"agree": 4, "disagree": 0}, "on_each_pair's_order": {"agree": 5, "disagree": 0, "too_close_to_tell": 1}}, "PBE0-D3(BJ) against ωB97M-V": {"on_each_member's_sign": {"agree": 4, "disagree": 0}, "on_each_pair's_order": {"agree": 5, "disagree": 0, "too_close_to_tell": 1}, "mean_difference": -0.112, "mean_absolute_difference_as_percent_of_the_mean_size": 1.1, "mean_absolute_difference_in_changes_between_members_as_percent_of_their_mean_size": 4.1}, "r²SCAN-D4 against ωB97M-V": {"on_each_member's_sign": {"agree": 4, "disagree": 0}, "on_each_pair's_order": {"agree": 5, "disagree": 0, "too_close_to_tell": 1}, "mean_difference": -0.04, "mean_absolute_difference_as_percent_of_the_mean_size": 0.6, "mean_absolute_difference_in_changes_between_members_as_percent_of_their_mean_size": 7.8}, "B2GP-PLYP-D3(BJ) against ωB97M-V": {"on_each_member's_sign": {"agree": 4, "disagree": 0}, "on_each_pair's_order": {"agree": 6, "disagree": 0}, "mean_difference": -0.005, "mean_absolute_difference_as_percent_of_the_mean_size": 0.3, "mean_absolute_difference_in_changes_between_members_as_percent_of_their_mean_size": 4.6}}}, {"quantity": "the threshold at 0 K of dissociative attachment, with the electron on what remains, in eV", "methods_and_checks": ["A threshold is the least energy that an electron has to bring for the parts at rest, with no barrier or resonance calculated, and a negative one means that the step gives out energy. Single points in PySCF, in a triple-zeta basis with diffuse functions (quadruple zeta for CCSD(T)), on ωB97X-D3(BJ) structures, with a shared spin–orbit shift and, unless the value is vertical, zero-point energy. A member may never have been made. Each ion has the lowest form that any start reached. Other isomers weren't searched for, and may lie lower. Thresholds of attachment aren't checked against measurements."], "members": [{"member": "e⁻ + TiCl(NMe2)2 → Ti(NMe2)2⁻ + Cl (X = Cl)", "note": "In the reference determinant of B2GP-PLYP-D3(BJ), Ti(NMe2)2⁻ is a mixture of spins (⟨S²⟩ is 1.41, against 0.75 for a pure doublet), which makes B2GP-PLYP-D3(BJ) less sure.", "ωB97M-V": 4.75, "PBE0-D3(BJ)": 4.81, "r²SCAN-D4": 4.95, "B2GP-PLYP-D3(BJ)": 5.0}, {"member": "e⁻ + Ti(NH2)(NMe2)2 → Ti(NMe2)2⁻ + NH2 (X = NH2, amido)", "note": "In the reference determinant of B2GP-PLYP-D3(BJ), Ti(NMe2)2⁻ is a mixture of spins (⟨S²⟩ is 1.41, against 0.75 for a pure doublet), which makes B2GP-PLYP-D3(BJ) less sure.", "ωB97M-V": 3.74, "PBE0-D3(BJ)": 3.73, "r²SCAN-D4": 3.78, "B2GP-PLYP-D3(BJ)": 3.96}, {"member": "e⁻ + Ti(NMe2)3 → Ti(NMe2)2⁻ + NMe2 (X = NMe2, dimethylamido)", "note": "In the reference determinant of B2GP-PLYP-D3(BJ), Ti(NMe2)2⁻ is a mixture of spins (⟨S²⟩ is 1.41, against 0.75 for a pure doublet), which makes B2GP-PLYP-D3(BJ) less sure.", "ωB97M-V": 3.17, "PBE0-D3(BJ)": 3.19, "r²SCAN-D4": 3.22, "B2GP-PLYP-D3(BJ)": 3.49}, {"member": "e⁻ + Ti(NMe2)2(OH) → Ti(NMe2)2⁻ + OH (X = OH, hydroxo)", "note": "In the reference determinant of B2GP-PLYP-D3(BJ), Ti(NMe2)2⁻ is a mixture of spins (⟨S²⟩ is 1.41, against 0.75 for a pure doublet), which makes B2GP-PLYP-D3(BJ) less sure.", "ωB97M-V": 4.88, "PBE0-D3(BJ)": 4.85, "r²SCAN-D4": 4.99, "B2GP-PLYP-D3(BJ)": 5.14}], "agreement": {"margin": 0.05, "all methods": {"on_each_member's_sign": {"agree": 4, "disagree": 0}, "on_each_pair's_order": {"agree": 5, "disagree": 0, "too_close_to_tell": 1}}, "PBE0-D3(BJ) against ωB97M-V": {"on_each_member's_sign": {"agree": 4, "disagree": 0}, "on_each_pair's_order": {"agree": 5, "disagree": 0, "too_close_to_tell": 1}, "mean_difference": 0.01, "mean_absolute_difference_as_percent_of_the_mean_size": 0.7, "mean_absolute_difference_in_changes_between_members_as_percent_of_their_mean_size": 4.9}, "r²SCAN-D4 against ωB97M-V": {"on_each_member's_sign": {"agree": 4, "disagree": 0}, "on_each_pair's_order": {"agree": 5, "disagree": 0, "too_close_to_tell": 1}, "mean_difference": 0.1, "mean_absolute_difference_as_percent_of_the_mean_size": 2.4, "mean_absolute_difference_in_changes_between_members_as_percent_of_their_mean_size": 8.8}, "B2GP-PLYP-D3(BJ) against ωB97M-V": {"on_each_member's_sign": {"agree": 4, "disagree": 0}, "on_each_pair's_order": {"agree": 6, "disagree": 0}, "mean_difference": 0.262, "mean_absolute_difference_as_percent_of_the_mean_size": 6.3, "mean_absolute_difference_in_changes_between_members_as_percent_of_their_mean_size": 5.0}}}]}